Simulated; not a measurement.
{"material": "amorphous SiO₂/largely crystalline HfO₂ with an oxide layer of 75% Na and 25% Sn", "family": "dipole layers between amorphous silica and largely crystalline hafnia", "design": {"dopant": "Sn", "codopant": "Na", "share": 75}, "added_cations_1e14_per_cm2": {"Na": 5.44, "Sn": 1.81}, "method": "Learned potentials made this structure. NEP89 quenched the two films, and PET-MAD relaxed them, and then, with every mass set to 25 u, melted the middle of the stack at 5000 K, held it at 3200 K for 4.5 ps, cooled it to 1400 K in 9 ps and then to 100 K, and relaxed it. r²SCAN at 500 eV (PAW, Γ point, dipole correction) then relaxed it for up to 12 steps, towards 0.12 eV/Å. Atoms tagged 0 stayed where the potentials put them, and those tagged 2 moved as one body. The undoped stacks' and crystalline oxides' values were calculated beforehand in the DFT code, with the same PAW files. A threshold shift is the vacuum step of a blank, which is the same stack with a layer of HfO₂, less this stack's.", "check_against_measurements": "This method missed its check: for six elements, differences between mean shifts were 0.32 V off, where 0.25 was allowed and predicting no change gives 0.44. That supports a large change's direction, and not its size. The other quantities are unchecked. No measured shift was compared for Na. No measured shift was compared for Sn.", "limits": "There is no silicon channel, gate metal or fixed charge, and the layer was put at the interface by hand. The potentials have no explicit long-range electrostatics. PET-MAD's energies favour large dipoles more than r²SCAN's do, so it probably exaggerates differences between layers. The slab's free faces can set its gap. The melt's height is fixed by an assumed volume for each oxide, which the added thickness mostly repeats.", "note": "This is one small glass. Its step scatters from glass to glass by 0.6 to 1.2 V, depending on the layer, so only the mean of many is a prediction. A state's shares are as the DFT code divides it among the atoms, and another division would give other shares.", "zero_of_the_shifts": "The blank only adds HfO₂ to HfO₂, which should shift nothing, yet its vacuum step lies 0.26 ± 0.05 V from that of the stack with no layer, for an unknown cause. So the zero of these shifts is unsure by about that much, and those from the blank were mostly more negative than the measured ones.", "threshold_shift_of_all_cells_V": {"mean": -1.238, "standard_error": 0.077, "cells": 121, "mean_from_the_stack_with_no_layer": -0.966}, "r2SCAN": {"vacuum_step_hafnia_less_silica_eV": 1.009, "slab_gap_eV": 1.669, "highest_filled_state_shares": {"Si": 0.0, "O": 0.92, "Hf": 0.04, "Na": 0.04, "Sn": 0.0}, "lowest_empty_state_shares": {"Si": 0.07, "O": 0.58, "Hf": 0.0, "Na": 0.01, "Sn": 0.33}, "threshold_shift_V": -3.091, "largest_force_left_eV_per_angstrom": 0.088, "dopants": {"Na": {"effective_coordination_number": 3.5, "oxygen_bond_angstrom": 2.315, "share_of_its_oxygens_on_Si": 0.47, "share_of_its_oxygens_on_Hf": 0.67}, "Sn": {"effective_coordination_number": 3.97, "oxygen_bond_angstrom": 1.971, "share_of_its_oxygens_on_Si": 0.43, "share_of_its_oxygens_on_Hf": 0.43}}, "Si_O_Si_bridges": 44, "oxygens_on_one_Si": 8, "O_O_bonds": 0}, "structure_from_the_learned_potentials": {"cell_angstrom": [10.5, 10.5, 28.0], "elements": "Si Si Si O O Si O Si O O O O O Si O Si O Si O O O Si O O Si O O O O O Si Si Si O Si Si O Si O O O O Si O Si O O O O O Si Si O O O Si Si O O O Si O O Si O O O O O O O O Hf O O O Hf O O O O O O O O O O O Hf Hf O O O O Hf O Hf Hf Hf Hf Hf O O O O Hf O Hf O Hf Hf O O O O Hf O O Hf O Hf Hf Hf O O Hf Hf O Hf Hf O O O O Hf O O O O O O O O O Na Na Na O Sn Na O O Sn O O O Na Na O", "tags": "100000100111101010100010000011111100110000011010001111111110111101101000122212212212222111111221112121211212122211211122211221112212212111221221111111111111111", "positions_angstrom": [[4.802, 6.275, 11.6], [4.351, 6.326, 8.586], [2.448, 8.462, 7.737], [2.838, 4.144, 5.897], [7.627, 9.33, 5.039], [5.653, 1.527, 7.487], [5.091, 0.865, 8.853], [7.677, 0.293, 5.734], [6.146, 0.677, 6.167], [8.862, 1.204, 9.516], [9.099, 5.616, 11.99], [4.08, 6.413, 10.165], [1.345, 4.458, 12.416], [7.079, 5.138, 5.84], [9.161, 9.7, 12.191], [1.261, 4.443, 6.147], [3.822, 5.214, 12.332], [0.442, 7.311, 6.088], [4.818, 7.748, 12.342], [1.574, 8.473, 6.354], [0.241, 3.421, 5.346], [9.214, 2.897, 5.662], [9.216, 2.109, 11.877], [8.537, 1.519, 5.003], [8.112, 7.9, 5.669], [5.745, 7.101, 8.428], [7.882, 7.853, 7.29], [10.353, 6.924, 7.539], [0.286, 2.935, 9.868], [9.282, 0.801, 15.418], [0.195, 7.287, 9.087], [10.343, 9.252, 11.15], [7.791, 6.35, 11.39], [0.457, 5.823, 9.878], [7.291, 6.694, 8.279], [4.309, 4.074, 6.576], [6.493, 9.871, 11.824], [7.724, 9.216, 12.679], [3.362, 9.729, 8.085], [4.557, 2.524, 6.888], [8.149, 4.062, 5.278], [8.451, 0.153, 7.152], [8.473, 1.536, 8.02], [9.727, 8.299, 9.936], [3.9, 10.44, 9.42], [7.405, 5.312, 7.431], [1.518, 8.225, 9.041], [3.285, 7.091, 7.652], [7.002, 2.208, 8.09], [9.685, 7.836, 5.235], [4.959, 9.283, 11.79], [10.008, 1.669, 10.606], [7.928, 6.51, 9.76], [2.499, 4.189, 10.108], [7.64, 7.653, 12.34], [8.454, 9.916, 15.498], [2.942, 1.027, 12.097], [0.364, 0.22, 10.666], [7.613, 10.222, 16.876], [4.376, 4.826, 8.01], [2.769, 4.09, 11.726], [0.81, 8.164, 11.911], [1.754, 0.889, 13.11], [1.033, 4.283, 9.38], [0.984, 4.418, 7.767], [2.96, 0.758, 10.448], [4.116, 10.415, 12.592], [9.368, 2.627, 7.26], [7.416, 9.738, 14.183], [7.318, 6.586, 5.105], [1.026, 5.926, 5.509], [5.529, 4.662, 5.65], [1.271, 9.914, 18.864], [3.799, 6.402, 21.174], [6.286, 1.156, 22.934], [3.799, 9.902, 21.176], [6.549, 2.89, 18.872], [6.328, 6.402, 20.977], [1.081, 6.398, 20.998], [5.182, 4.648, 19.307], [6.285, 4.654, 22.931], [3.486, 1.148, 22.994], [5.185, 1.15, 19.261], [8.726, 8.15, 22.997], [1.04, 4.649, 22.954], [6.286, 8.159, 22.927], [9.055, 2.895, 21.182], [10.416, 2.942, 17.357], [6.511, 9.932, 18.811], [3.853, 8.183, 17.629], [5.184, 8.158, 19.331], [7.93, 6.245, 17.294], [5.071, 6.416, 17.423], [6.328, 9.909, 20.973], [2.337, 6.399, 22.577], [9.165, 8.486, 15.598], [1.296, 6.375, 18.889], [9.106, 4.611, 17.794], [10.173, 1.147, 21.477], [9.192, 1.247, 17.591], [7.578, 9.9, 22.562], [2.431, 8.122, 19.079], [1.082, 9.9, 20.996], [5.2, 2.964, 17.38], [10.424, 6.264, 17.375], [2.337, 2.898, 22.577], [10.422, 8.028, 19.324], [10.17, 4.647, 21.48], [7.696, 4.62, 19.212], [7.578, 6.4, 22.564], [2.337, 9.899, 22.578], [9.055, 9.898, 21.18], [7.676, 8.232, 18.833], [4.187, 1.142, 15.542], [6.33, 2.898, 20.974], [1.341, 2.87, 18.846], [2.545, 6.406, 17.174], [7.72, 1.126, 19.012], [7.578, 2.896, 22.563], [3.486, 8.149, 22.993], [4.917, 4.652, 21.458], [3.906, 4.587, 17.585], [6.513, 6.404, 18.825], [1.083, 2.894, 20.995], [3.801, 2.901, 21.178], [9.241, 7.925, 17.557], [3.868, 1.136, 17.471], [3.745, 4.725, 15.42], [4.916, 8.153, 21.456], [4.918, 1.152, 21.457], [2.668, 2.886, 17.249], [1.042, 8.151, 22.954], [8.724, 4.646, 22.995], [1.102, 6.61, 14.224], [10.171, 8.15, 21.479], [7.905, 2.972, 17.218], [10.412, 1.227, 19.318], [2.562, 9.898, 17.254], [1.042, 1.151, 22.954], [8.728, 1.146, 22.996], [2.46, 4.66, 19.054], [9.056, 6.399, 21.185], [3.484, 4.651, 22.992], [5.102, 9.806, 17.387], [5.211, 9.74, 15.06], [2.87, 2.739, 14.807], [6.285, 2.331, 15.567], [6.311, 5.645, 11.562], [2.809, 6.399, 15.16], [7.122, 1.639, 11.022], [4.541, 9.215, 10.251], [3.676, 8.124, 15.421], [0.429, 6.244, 12.427], [2.404, 1.134, 19.07], [3.402, 2.647, 12.155], [10.202, 9.883, 17.588], [2.201, 9.965, 14.943], [10.264, 1.698, 13.693], [10.421, 4.639, 19.367]]}, "structure_after_r2SCAN": {"cell_angstrom": [10.5, 10.5, 28.0], "elements": "Si Si Si O O Si O Si O O O O O Si O Si O Si O O O Si O O Si O O O O O Si Si Si O Si Si O Si O O O O Si O Si O O O O O Si Si O O O Si Si O O O Si O O Si O O O O O O O O Hf O O O Hf O O O O O O O O O O O Hf Hf O O O O Hf O Hf Hf Hf Hf Hf O O O O Hf O Hf O Hf Hf O O O O Hf O O Hf O Hf Hf Hf O O Hf Hf O Hf Hf O O O O Hf O O O O O O O O O Na Na Na O Sn Na O O Sn O O O Na Na O", "tags": "100000100111101010100010000011111100110000011010001111111110111101101000122212212212222111111221112121211212122211211122211221112212212111221221111111111111111", "positions_angstrom": [[4.77, 6.243, 11.596], [4.351, 6.326, 8.586], [2.448, 8.462, 7.737], [2.838, 4.144, 5.897], [7.627, 9.33, 5.039], [5.653, 1.527, 7.487], [5.085, 0.859, 8.839], [7.677, 0.293, 5.734], [6.146, 0.677, 6.167], [8.859, 1.217, 9.517], [9.044, 5.495, 11.959], [4.052, 6.4, 10.157], [1.308, 4.424, 12.36], [7.079, 5.138, 5.84], [9.131, 9.661, 12.205], [1.261, 4.443, 6.147], [3.8, 5.171, 12.325], [0.442, 7.311, 6.088], [4.82, 7.725, 12.315], [1.574, 8.473, 6.354], [0.241, 3.421, 5.346], [9.214, 2.897, 5.662], [9.251, 2.048, 11.911], [8.537, 1.519, 5.003], [8.112, 7.9, 5.669], [5.745, 7.101, 8.428], [7.882, 7.853, 7.29], [10.353, 6.924, 7.539], [0.292, 2.903, 9.866], [9.179, 0.305, 15.479], [0.202, 7.264, 9.094], [10.31, 9.2, 11.16], [7.761, 6.255, 11.351], [0.455, 5.799, 9.861], [7.291, 6.694, 8.279], [4.309, 4.074, 6.576], [6.503, 9.828, 11.76], [7.688, 9.125, 12.64], [3.362, 9.729, 8.085], [4.557, 2.524, 6.888], [8.149, 4.062, 5.278], [8.451, 0.153, 7.152], [8.473, 1.536, 8.02], [9.714, 8.275, 9.913], [3.902, 10.43, 9.42], [7.405, 5.312, 7.431], [1.522, 8.21, 9.04], [3.285, 7.091, 7.652], [7.002, 2.208, 8.09], [9.685, 7.836, 5.235], [4.963, 9.26, 11.766], [10.021, 1.634, 10.618], [7.94, 6.449, 9.731], [2.507, 4.151, 10.094], [7.65, 7.584, 12.24], [8.247, 9.489, 15.536], [2.915, 0.974, 12.083], [0.335, 0.159, 10.646], [7.281, 9.848, 16.804], [4.376, 4.826, 8.01], [2.744, 4.046, 11.727], [0.736, 8.078, 11.92], [1.716, 0.763, 13.069], [1.034, 4.262, 9.389], [0.984, 4.418, 7.767], [2.933, 0.732, 10.421], [4.127, 10.404, 12.536], [9.368, 2.627, 7.26], [7.283, 9.496, 14.148], [7.318, 6.586, 5.105], [1.026, 5.926, 5.509], [5.529, 4.662, 5.65], [0.948, 9.381, 18.893], [3.49, 5.87, 21.205], [5.978, 0.623, 22.964], [3.49, 9.369, 21.207], [6.242, 2.373, 18.906], [6.02, 5.87, 21.007], [0.773, 5.866, 21.028], [4.878, 4.12, 19.326], [5.977, 4.121, 22.961], [3.178, 0.616, 23.025], [4.882, 0.646, 19.295], [8.417, 7.617, 23.027], [0.732, 4.116, 22.984], [5.978, 7.626, 22.957], [8.747, 2.363, 21.213], [10.125, 2.438, 17.39], [6.229, 9.433, 18.879], [3.564, 7.674, 17.713], [4.889, 7.608, 19.367], [7.621, 5.717, 17.327], [4.766, 5.882, 17.447], [6.019, 9.376, 21.003], [2.029, 5.867, 22.608], [8.792, 7.987, 15.604], [0.984, 5.856, 18.925], [8.801, 4.088, 17.835], [9.865, 0.614, 21.508], [8.908, 0.758, 17.629], [7.27, 9.368, 22.592], [2.124, 7.601, 19.143], [0.774, 9.368, 21.027], [4.894, 2.446, 17.403], [10.128, 5.725, 17.378], [2.029, 2.365, 22.607], [10.106, 7.483, 19.334], [9.862, 4.114, 21.51], [7.392, 4.096, 19.248], [7.27, 5.867, 22.594], [2.029, 9.367, 22.608], [8.747, 9.365, 21.211], [7.365, 7.74, 18.797], [3.907, 0.574, 15.597], [6.022, 2.366, 21.005], [1.041, 2.35, 18.887], [2.246, 5.937, 17.202], [7.425, 0.607, 19.048], [7.27, 2.364, 22.594], [3.177, 7.617, 23.024], [4.608, 4.119, 21.488], [3.605, 4.057, 17.622], [6.203, 5.877, 18.854], [0.774, 2.361, 21.025], [3.493, 2.368, 21.209], [8.94, 7.378, 17.564], [3.565, 0.602, 17.538], [3.403, 4.225, 15.423], [4.608, 7.621, 21.486], [4.61, 0.619, 21.488], [2.367, 2.354, 17.281], [0.733, 7.618, 22.985], [8.416, 4.114, 23.025], [0.932, 6.453, 14.287], [9.863, 7.617, 21.51], [7.604, 2.452, 17.248], [10.115, 0.707, 19.335], [2.258, 9.359, 17.293], [0.734, 0.618, 22.985], [8.42, 0.613, 23.026], [2.161, 4.148, 19.069], [8.747, 5.866, 21.215], [3.176, 4.118, 23.023], [4.812, 9.294, 17.476], [5.183, 9.201, 15.282], [2.572, 2.22, 14.924], [5.962, 1.784, 15.623], [6.268, 5.592, 11.506], [2.608, 5.967, 15.229], [7.169, 1.595, 11.123], [4.546, 9.195, 10.222], [3.537, 7.648, 15.467], [0.34, 6.162, 12.473], [2.098, 0.6, 19.102], [3.346, 2.592, 12.143], [9.848, 9.341, 17.634], [2.228, 9.56, 14.923], [10.125, 1.256, 13.757], [10.122, 4.117, 19.394]]}, "run_times": ["melt and quench of 2 cells with the learned potential PET-MAD, 64 runs (159 atoms): 3,221 to 5,228 s each on 4 vCPUs (AMD EPYC, Intel Xeon).", "r²SCAN relaxation, 124 runs (159 atoms): 97 to 925 s each on 16 vCPUs (AMD EPYC, Intel Xeon).", "HSE06 single point, 4 runs (159 atoms): 355 to 766 s each on 16 vCPUs (AMD EPYC, Intel Xeon)."]}